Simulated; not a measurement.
{"formula": "C14H8N2O2", "space_group": "P2_1/c", "property": "band gap under pressure", "method": {"name": "r²SCAN+rVV10, from cells of slightly less and more volume with the shape and atoms relaxed, at 0 K", "program": "dft", "known_error": "In our tests of r²SCAN on nine mostly stiff crystals without moments, the gap's dE/d ln V was on average 1.0 eV from the measured one and its dE/dP 7 meV per GPa, though a soft crystal's error per GPa can be many times that."}, "notes": ["Its molecules, chains or layers are only weakly bound to one another, so the modulus, and any slope per GPa, is rough.", "The remaining notes are on the crystal's structure and ground state.", "In a crystal of molecules, the gap in r²SCAN+rVV10 was typically 35 to 45% narrower than by G₀W₀ in our tests."], "caution": "Some of these results are doubtful; see the notes after them.", "structure": {"cell": {"a": 4.572, "b": 16.033, "c": 8.037, "beta": 120.59}, "sites": [["C", "4e", 0.0284, 0.1971, 0.2993], ["C", "4e", 0.0838, 0.1584, 0.4696], ["C", "4e", 0.1461, 0.0267, 0.0459], ["C", "4e", 0.1347, 0.5978, 0.0315], ["C", "4e", 0.2443, 0.676, 0.3804], ["C", "4e", 0.4047, 0.578, 0.212], ["C", "4e", 0.465, 0.6149, 0.3845], ["H", "4e", 0.0938, 0.5689, 0.8997], ["H", "4e", 0.2037, 0.2447, 0.3086], ["H", "4e", 0.3054, 0.1758, 0.606], ["H", "4e", 0.2796, 0.705, 0.511], ["O", "4e", 0.3434, 0.0208, 0.242], ["N", "4e", 0.245, 0.0802, 0.9632]], "relaxed_in": "r²SCAN+rVV10", "starting_structure": "a measured one from the Crystallography Open Database"}, "values": {"gap_slope_with_pressure_meV_per_GPa": -90.2, "gap_slope_with_log_volume_eV": 1.12, "least_direct_gap_slope_with_log_volume_eV": 0.79, "hydrostatic_bulk_modulus_GPa": 12.4}, "ground_state": {"method": "r²SCAN+rVV10", "program": "dft", "energy_above_hull_meV_per_atom": 266, "band_gap_eV": 2.65, "magnetic_order": "none"}, "notes_on_the_results": {"notes": ["With 2% less and more volume (steps of 0.02 in ln V), and the shape and atoms relaxed, the pressure changes by +0.27 and −0.23 GPa, which is a bulk modulus of 12.4 GPa. Each 1% of volume changes a by 0.25%, b by 0.47% and c by 0.29%, and the angles too.", "The r²SCAN+rVV10 gap changes by −23 meV when squeezed and by +22 meV when stretched, so dE/d ln V is 1.12 eV and dE/dP is −90.2 meV per GPa.", "The least direct gap changes by −16 meV when squeezed and by +15 meV when stretched, so its dE/d ln V is 0.79 eV and its dE/dP is −63.9 meV per GPa.", "A slope of under 1 eV in the volume is within the method's error, so even its sign is unsure."]}, "run_times": {"this_property": ["r²SCAN+rVV10 relaxation in a fixed cell, 9 runs (52 atoms, 80 k-points): from 22 s (1 step) to 76 s (7 steps) on 16 vCPUs (Intel Xeon), summing to 6.8 min.", "r²SCAN+rVV10 single point with band energies, 3 runs (52 atoms, 20 k-points): from 15 s (bands at 58 k-points) to 22 s (bands at 61 k-points) on 16 vCPUs (Intel Xeon), summing to 53 s.", "Together these used 2.1 vCPU-hours."]}}